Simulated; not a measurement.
{"formula": "KLiBaF4", "space_group": "Cmcm", "property": "electric field gradients and quadrupole couplings", "method": {"name": "r²SCAN", "program": "dft", "known_error": "In our tests on 74 crystals, 83 quadrupole couplings of various elements lay typically 10% from the measured ones, and within 25% four times in five, though small ones can be far off."}, "notes": ["The gradients are for atoms at rest. Vzz is the tensor's principal value of largest size. A coupling is the size of eQVzz/h, for the isotope's tabulated quadrupole moment Q (Stone, IAEA, INDC(NDS)-0833, 2021). A site's number counts its element's sites in the structure's order.", "The remaining notes are on the crystal's structure and ground state.", "The gap of a halide in r²SCAN is typically 25 to 35% too narrow, by our tests."], "caution": "Some of these results are doubtful; see the notes after them.", "structure": {"cell": {"a": 5.518, "b": 13.799, "c": 5.479}, "sites": [["K", "4c", 0, 0.1094, 0.25], ["Li", "4c", 0, 0.7625, 0.25], ["Ba", "4c", 0, 0.3816, 0.25], ["F", "4c", 0, 0.5727, 0.25], ["F", "4c", 0, 0.9112, 0.25], ["F", "8d", 0.25, 0.25, 0]], "relaxed_in": "r²SCAN", "starting_structure": "a calculated one from the Alexandria database"}, "values": {"sites": {"K": {"Vzz_1e21_V_per_m2": 0.58, "asymmetry": 0.96, "isotope": "39K", "quadrupole_coupling_size_MHz": 0.844, "highest_NQR_line_MHz": 0.482}, "Li": {"Vzz_1e21_V_per_m2": 0.151, "asymmetry": 0.13, "Vzz_axis": "along b (towards a neighbouring F)", "isotope": "7Li", "quadrupole_coupling_size_MHz": 0.147, "highest_NQR_line_MHz": 0.073}, "Ba": {"Vzz_1e21_V_per_m2": -6.97, "asymmetry": 0.18, "isotope": "137Ba", "quadrupole_coupling_size_MHz": 39.8, "highest_NQR_line_MHz": 20.0}, "F1": {"Vzz_1e21_V_per_m2": 0.94, "asymmetry": 0.43}, "F2": {"Vzz_1e21_V_per_m2": 0.79, "asymmetry": 1.0}, "F3": {"Vzz_1e21_V_per_m2": -1.75, "asymmetry": 0.23}}}, "ground_state": {"method": "r²SCAN", "program": "dft", "energy_above_hull_meV_per_atom": 16, "magnetic_order": "none"}, "notes_on_the_results": {"notes": ["Where the asymmetry is near 1, Vzz's sign and axis say little."]}, "run_times": {"this_property": ["r²SCAN single point with electric field gradients (14 atoms, 200 k-points): 20 s on 4 vCPUs (Intel Xeon)."]}}